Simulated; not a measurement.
{"formula": "PbSe", "space_group": "Fm-3m", "property": "a dopant's or impurity's charge states, levels and formation energy", "of": {"defect": "P on Pb's site"}, "series": ["Guests on Pb's site in PbSe (Fm-3m)", "P on Pb's site in different crystals"], "results": {"r²SCAN+rVV10": {"method": {"name": "r²SCAN+rVV10 supercell at one k-point, searched from several starting structures in PBEsol, corrected for its size, and set against HSE06's band edges, with the energies of the states that are stable or nearly so from a larger supercell of 128 atoms at four k-points", "program": "VASP 6.6.1 for the supercells and the alignment of the band edges, and our DFT code for the host's permittivities, gap in HSE06 and competing phases, with our own scripts for the search, the relaxations and the size correction", "known_error": "As it's run here, 16 levels of single donors were 0.12 eV from measured ones on average, or 39% of their mean depth. It gave no value for 4 more, which may be the harder ones. For impurities of all sorts it missed our pass mark in Ge, since it lacked over a fifth of the levels and it often mistook the change from one guest to another: 29 levels were 24% of the gap off on average, and mostly too high. The tests of the method as it's run here weren't blind: the calculation, and our rules for which values count, were refined after results on those cases had been seen, though nothing was fitted to them. With earlier builds and no larger supercell, a blind test missed our pass mark on 20 donors, whose depths were 0.15 eV from measured ones on average (75% of the mean depth). Formation energies were checked only for 8 interstitial 3d metals in Si, and were 0.43 eV (16%) from measured ones on average, and mostly too low.", "formation_energies": "They are VASP's, all lowered by 0.03 eV, which is our DFT code's difference from it on single points at a charge of +1, each with its own elements. That is because VASP's PAW files here are lighter."}, "values": {"host_band_gap_in_HSE06_eV": 0.72, "stable_charges": [1, 0], "transition_levels": [{"charges": "+1/0", "rests_on": "a hydrogen-like model with r²SCAN's band mass", "above_valence_band_eV": 0.72, "below_conduction_band_eV": 0.0, "kind": "shallow donor"}], "formation_energy_with_fermi_level_at_valence_band_top_eV": {"+1": 0.93, "0": 1.65}, "formation_energy_with_fermi_level_in_mid_gap_eV": 1.29, "growth_for_these_energies": {"favours_the_defect": "most", "chemical_potentials_from_elements_at_0_K_eV": {"P": 0.0, "Pb": -0.97}, "in_equilibrium_with": ["elemental P", "solid Pb₂P₂Se₆ from the Materials Project"]}}, "bader_charges": {"method": "Bader's partition of r²SCAN+rVV10's density in our DFT code, on VASP's structures and spins, in units of e. They are usually much smaller than formal charges.", "by_the_cell's_charge": {"+1": {"guest": 0.44, "atom_that_it_replaces": 0.96, "nearest_neighbours": [{"element": "Se", "count": 3, "mean_charge": -0.68, "in_the_perfect_crystal": -0.96}]}}}, "second_code": {"method": "Our DFT code repeated the stable states in r²SCAN+rVV10 as single points on VASP's structures and spins, with its own PAW files and its own energies of the elements. It then searched each for a lower electronic state, with the spin free and the atoms held. The structures, the band edges, any change in a larger supercell and any hydrogen-like estimate are taken from the first calculation, so those aren't checked.", "formation_energy_from_the_elements_in_mid_gap": {"VASP_eV": 2.29, "dft_eV": 2.26, "difference_as_percent": -1.4}, "search_by_charge": {"+1": "It found no state more than 0.05 eV lower."}}}, "HSE06": {"method": {"name": "HSE06 supercell at one k-point, with the atoms relaxed from where r²SCAN+rVV10 left them after a search in PBEsol, and corrected for its size, with r²SCAN+rVV10's changes of energy in a larger supercell of 128 atoms at four k-points", "program": "Our DFT code, after the semilocal runs in VASP 6.6.1, with our own scripts for the search, the relaxations and the size correction", "known_error": "As it's run here, 19 levels of single donors were 0.10 eV from measured ones on average, or 32% of their mean depth. It gave no value for 1 more, which may be the harder ones. For impurities of all sorts it missed our pass mark in Ge, since it lacked over a fifth of the levels and it often mistook the change from one guest to another: 30 levels were 24% of the gap off on average, and mostly too high. The tests of the method as it's run here weren't blind: the calculation, and our rules for which values count, were refined after results on those cases had been seen, though nothing was fitted to them. With an earlier build of VASP, no larger supercell and the atoms held, a blind test missed our pass mark on 20 donors, whose depths were 0.13 eV from measured ones on average (59% of the mean depth)."}, "values": {"host_band_gap_eV": 0.72, "stable_charges": [1, 0], "transition_levels": [{"charges": "+1/0", "rests_on": "a hydrogen-like model with r²SCAN's band mass", "above_valence_band_eV": 0.72, "below_conduction_band_eV": 0.0, "kind": "shallow donor"}]}, "second_code": {"method": "For a random sample, VASP repeated this study in HSE06 with its own PAW files, from the same structures of r²SCAN's, which it relaxed. It shares the host's gap, the step from the supercell's k-point to the valence-band top, the permittivity and r²SCAN's changes in a larger supercell. It tried only the spins that r²SCAN had, and made no search for a lower state.", "formation_energy_from_the_elements_in_mid_gap": {"dft_eV": 2.02, "VASP_eV": 2.05, "difference_as_percent": 1.6}, "result": "Neither code has a settled deep level."}}, "DD-RSH-CAM": {"method": {"name": "DD-RSH-CAM supercell at one k-point, with the atoms relaxed from where r²SCAN+rVV10 left them after a search in PBEsol, and corrected for its size, with r²SCAN+rVV10's changes of energy in a larger supercell of 128 atoms at four k-points", "program": "Our DFT code, after the semilocal runs in VASP 6.6.1, with our own scripts for the search, the relaxations and the size correction", "known_error": "As it's run here, 20 levels of single donors were 0.15 eV from measured ones on average, or 50% of their mean depth, and mostly too deep. For impurities of all sorts it missed our pass mark in Ge, since it lacked over a fifth of the levels and it often mistook the change from one guest to another: 30 levels were 23% of the gap off on average, and mostly too high. The tests of the method as it's run here weren't blind: the calculation, and our rules for which values count, were refined after results on those cases had been seen, though nothing was fitted to them. With an earlier build of VASP, no larger supercell and the atoms held, a blind test missed our pass mark on 17 donors, whose depths were 0.19 eV from measured ones on average (79% of the mean depth)."}, "values": {"host_band_gap_eV": 0.54, "stable_charges": [1, 0], "transition_levels": [{"charges": "+1/0", "rests_on": "a hydrogen-like model with r²SCAN's band mass", "above_valence_band_eV": 0.54, "below_conduction_band_eV": 0.0, "kind": "shallow donor"}]}, "second_code": {"method": "For a random sample, VASP repeated this study in DD-RSH-CAM with its own PAW files, from the same structures of r²SCAN's, which it relaxed. It shares the host's gap, the step from the supercell's k-point to the valence-band top, the permittivity and r²SCAN's changes in a larger supercell. It tried only the spins that r²SCAN had, and made no search for a lower state.", "result": "Neither code has a settled deep level."}}}, "formation_energy_from_the_elements_in_mid_gap": {"about": "The guest comes from its element at 0 K, and any atom that it replaces returns to its own, so no compound limits their chemical potentials. The Fermi level is in the middle of HSE06's gap, and each method has its own lowest charge there. The elements have r²SCAN's structures and magnetic orders in each method, but for weak moments and moves worth under 0.05 eV, and any change that r²SCAN found in a larger supercell is added in each. Unless it's noted otherwise, the r²SCAN and rev-vdW-DF2 values are VASP's, shifted by our DFT code's difference from it on single points in r²SCAN. The HSE06 value comes from the same code and supercells as its levels, with no dispersion forces. The rev-vdW-DF2 value comes from single points in VASP on r²SCAN's structures and spins, at each charge within 0.5 eV of the lowest in r²SCAN. HSE06's and rev-vdW-DF2's formation energies haven't been checked against measurements.", "r²SCAN+rVV10": {"program": "VASP, shifted towards our DFT code", "charge": 1, "energy_eV": 2.26}, "HSE06": {"program": "our DFT code", "charge": 1, "energy_eV": 2.02, "by_charge_with_fermi_level_at_valence_band_top_eV": {"+1": 1.66}}, "rev-vdW-DF2": {"program": "VASP, shifted towards our DFT code", "charge": 1, "energy_eV": 2.02}, "agreement": {"on_the_sign": "they agree", "spread_eV": 0.24, "spread_as_percent_of_the_mean_size": 11}}, "explaining_quantities": {"about": "These are for the first supercell, and the charges that came out stable, except those whose energy is only an estimate. Each functional relaxes from the last one's structure, and stops once it's predicted to gain under 8 meV more (16 in r²SCAN, after its first step), so distances may be a few hundredths of an Å off its own minimum, or still the last one's. One k-point can split bonds that should be equal, by as much as 6% for a soft centre in a narrow gap, and so a splitting of that size doesn't show a real distortion. A guest's move off its site may be false too. Orbitals are Kohn–Sham ones at the supercell's one k-point, which misses the band edges, and count from that functional's own valence-band top with no correction for the cell's charge, so they aren't transition levels. The nearest atoms needn't all be bonded.", "host_band_edges_on_r²SCAN+rVV10's_structure_with_the_mean_potentials_aligned": {"r²SCAN+rVV10": {"valence_band_top_eV": 0.0, "conduction_band_bottom_eV": 0.57}, "HSE06": {"valence_band_top_eV": -0.12, "conduction_band_bottom_eV": 0.6}}, "host_static_permittivity_in_r²SCAN_principal_values": [215.4, 215.4, 215.4], "r²SCAN+rVV10": {"moments_and_shares": "within VASP's atomic spheres", "nearest_atoms_of_the_replaced_atom_Å": {"Se": [3.07, 3.07, 3.07, 3.07, 3.07, 3.07]}, "by_charge": {"+1": {"nearest_atoms_Å": {"Se": [2.33, 2.34, 2.35, 3.47, 3.53, 3.54]}, "guest_off_its_site_Å": 0.53, "largest_move_of_a_host_atom_Å": 0.52, "the_cell's_moment_μB": 0, "highest_filled_orbital": {"eV": -0.41, "percent_on_the_guest": 1}, "lowest_empty_orbital": {"eV": 0.84, "percent_on_the_guest": 8}}}}, "HSE06": {"moments_and_shares": "Hirshfeld's and Voronoi's, in our DFT code", "nearest_atoms_of_the_replaced_atom_Å": {"Se": [3.07, 3.07, 3.07, 3.07, 3.07, 3.07]}, "by_charge": {"+1": {"nearest_atoms_Å": {"Se": [2.3, 2.32, 2.32, 3.52, 3.56, 3.57]}, "guest_off_its_site_Å": 0.55, "largest_move_of_a_host_atom_Å": 0.54, "the_cell's_moment_μB": 0, "highest_filled_orbital": {"eV": -0.47, "percent_on_the_guest": 1}, "lowest_empty_orbital": {"eV": 1.06, "percent_on_the_guest": 5}}}}, "DD-RSH-CAM": {"moments_and_shares": "Hirshfeld's and Voronoi's, in our DFT code", "nearest_atoms_of_the_replaced_atom_Å": {"Se": [3.07, 3.07, 3.07, 3.07, 3.07, 3.07]}, "by_charge": {"+1": {"nearest_atoms_Å": {"Se": [2.31, 2.33, 2.33, 3.5, 3.55, 3.56]}, "guest_off_its_site_Å": 0.55, "largest_move_of_a_host_atom_Å": 0.53, "the_cell's_moment_μB": 0, "highest_filled_orbital": {"eV": -0.5, "percent_on_the_guest": 1}, "lowest_empty_orbital": {"eV": 0.88, "percent_on_the_guest": 5}}}}}, "structure": {"host": {"relaxed_in": "r²SCAN+rVV10", "relaxed_by": "our DFT code", "cell": {"a": 6.141}, "sites": [["Pb", "4a", 0, 0, 0], ["Se", "4b", 0.5, 0.5, 0.5]], "starting_structure": "a measured one from the Crystallography Open Database"}, "defect_in_r²SCAN+rVV10": {"supercell_vectors_Å": [[9.211, 0.0, -9.211], [0.0, 9.211, -9.211], [9.211, 9.211, 0.0]], "the_16_nearest_atoms_from_the_guest_by_charge_Å": {"+1": [["Se", -0.31, 2.28, -0.34], ["Se", 2.32, -0.2, -0.31], ["Se", -0.3, -0.21, 2.32], ["Se", -0.38, -3.43, -0.39], ["Se", -0.35, -0.29, -3.5], ["Se", -3.51, -0.29, -0.37], ["Pb", -0.26, 2.89, 2.84], ["Pb", 2.87, -0.25, 2.87], ["Pb", 2.85, 2.9, -0.28], ["Pb", -0.26, -3.36, 2.75], ["Pb", -3.37, -0.27, 2.74], ["Pb", 2.77, -3.37, -0.27], ["Pb", -3.39, 2.75, -0.28], ["Pb", 2.77, -0.27, -3.39], ["Pb", -0.27, 2.76, -3.41], ["Pb", -3.28, -0.28, -3.28]]}}}, "notes": {"on all the methods": ["Charges from +3 to −1 were calculated, in a supercell of 54 atoms whose images lie 13.0 Å apart. There, at one mean-value k-point, away from Γ, VASP relaxed 31 defect structures with PBEsol, and then, with r²SCAN+rVV10, the best at each charge that the defect held. A relaxation stops, often at its first step in the second functional, once it is predicted to gain under 4 meV more in the first or 8 meV in the second (16 after its first step), and that gain is counted. One that runs out of steps may have up to 50 meV left. The size correction (after Kumagai and Oba) uses a static permittivity of over 200. Of the structures in PBEsol, 12 began from random distortions, at a charge of +1. Where PBEsol left other forms near the best there, the lowest few were relaxed in r²SCAN+rVV10 too. Last, one in PBEsol began from the best structure of a nearby charge. That stage found no clearly lower state that is counted. Its best at +3 was so far from stable in PBEsol that it was taken no further.", "Only the nearest neighbours are listed, so longer bonds may be left out.", "Every value leaves out spin–orbit coupling, which in r²SCAN+rVV10 narrows the host's gap by 0.54 eV (95%).", "The host was relaxed with its symmetry kept. On a coarser k-mesh that both codes took, VASP's gap with the supercell's PAW files differs from our DFT code's in HSE06 by +0.020 eV (+2.7%), and in DD-RSH-CAM by +0.061 eV (+11.4%). The conduction-band bottom is set by our DFT code's gap, so depths below it from VASP's cells would change by as much against VASP's own.", "DD-RSH-CAM's share of exact exchange comes from the electronic permittivity in r²SCAN, and wasn't made self-consistent. Fitted to the screening in the random-phase approximation on r²SCAN's bands, its inverse range is 1.19 Å⁻¹.", "Spin–orbit coupling closes the host's gap in r²SCAN, or nearly does, and may invert its bands, so that gap's change may understate how far the edges move.", "The search can still miss a lower structure. In 91 settled defects of a random sample, twelve further random starting structures at each charge that they held lowered the least energy at some Fermi level by over 0.1 eV in 11, in r²SCAN's first supercell. The median of those falls was 0.4 eV (17% of the gap), and the largest 1.9 eV. Counting unstable charges too, 27 of 424 states fell by over 0.1 eV. This record's values include no such further random structures.", "To scale any error here, 0.1 eV is 14% of this crystal's gap in HSE06. The tests and other runs of ours that the methods' notes cite mostly used earlier builds of the programs."], "on r²SCAN+rVV10": ["Aligned by the mean electrostatic potential, HSE06's valence-band top lies 0.12 eV below r²SCAN+rVV10's, and its conduction-band bottom 0.03 eV above r²SCAN+rVV10's, whose gap is 0.57 eV with the supercell's settings. Unless it is said below, a deep level stays put while those edges move, so its depth changes by that edge's shift.", "With r²SCAN+rVV10, VASP also relaxed the states that are stable or nearly so in a larger supercell, of 128 atoms whose images lie 17.4 Å apart, and corrected them likewise. That changed their energies by +0.28 eV at +1. In that cell they and the perfect crystal were last relaxed with four k-points in place of one, which by itself changed their energies by up to 0.01 eV. The results include those changes, while the structures are the first cell's. Any other charge takes the change of the nearest one that was repeated. Counting from the valence-band top, the first cell alone gave (+1/0) shallow, under 0.01 eV from the conduction-band bottom by a hydrogen-like model. A still larger cell might move the formation energy by up to as much again, either way.", "The level (+1/0) is shallow: no deeper state of its electron was found by a search that began in PBEsol, and a hydrogen-like model with a calculated band mass of 0.17 free-electron masses binds it by under 0.01 eV. No negative state was found to be stable in the gap (though the crossing (+1/−1) lies only 0.27 eV inside the conduction band).", "At a charge of +1, it has 3 Se at 2.34 Å, where Pb had 6 Se at 3.07 Å (of which 3 Se are now 3.47 to 3.54 Å away), and lies 0.5 Å off the site.", "At a charge of −1 it or the atoms near it can rearrange, but the best such structure that was found misses being stable by 0.53 eV where it comes nearest: it has 3 Se at 2.55 to 2.58 Å, where Pb had 6 Se at 3.07 Å (of which 3 Se are now 4.09 to 4.18 Å away), and lies 1.4 Å off the site.", "The chemical potentials rest on energies at 0 K in r²SCAN+rVV10, by our DFT code, of the elements, the host and any competing phases, each relaxed within its symmetry and searched for lower magnetic states in small cells. Those phases were picked from lists of known and predicted crystals by earlier calculations and learned potentials' estimates, so one may have been missed. Unmeasured cells that seem to be only the host with a little of the guest weren't counted."], "on HSE06": ["Our DFT code then relaxed the perfect cell and three of the defect's structures in HSE06, on the same lattice but without dispersion forces. The perfect cell's atoms hardly moved. The valence-band top is the perfect cell's highest level, moved by HSE06's step from its k-point to the true top, and the gap of 0.7 eV is HSE06's by our DFT code.", "At each structure's end our DFT code searched for a lower electronic state, with the net spin free. The atoms were held in that search, so it can miss a state that is lower only once they have moved. For the states that count it found none more than 0.03 eV lower.", "With r²SCAN+rVV10, VASP also relaxed the states that are stable or nearly so in a larger supercell, of 128 atoms whose images lie 17.4 Å apart, and corrected them likewise. That changed their energies by +0.28 eV at +1. In that cell they and the perfect crystal were last relaxed with four k-points in place of one, which by itself changed their energies by up to 0.01 eV. HSE06 wasn't run in that cell, and its energies at those charges are given the same changes. Any other charge takes the change of the nearest one that was repeated.", "As the Fermi level rises through the gap, the defect's charge goes from +1 to 0. (+1/0) is shallow: no deeper state of its electron was found, and a hydrogen-like model with a calculated band mass of 0.17 free-electron masses binds it by under 0.01 eV. No negative state was found to be stable in the gap (though the crossing (+1/−1) lies only 0.34 eV inside the conduction band).", "Counting from the valence-band top, the study from r²SCAN+rVV10's energies, in the same gap, has (+1/0) shallow, under 0.01 eV from the conduction-band bottom by a hydrogen-like model.", "At a charge of +1, it has 3 Se at 2.31 Å, where Pb had 6 Se at 3.07 Å (of which 3 Se are now 3.52 to 3.57 Å away), and lies 0.5 Å off the site.", "At a charge of −1 it can rearrange, but the best such structure that was found misses being stable by 0.68 eV where it comes nearest: it has 3 Se at 2.51 to 2.55 Å, where Pb had 6 Se at 3.07 Å (of which 3 Se are now 4.18 to 4.26 Å away), and lies 1.5 Å off the site.", "In HSE06 some of the charge is in a band at a charge of 0, so that state is left out.", "The defect's own relaxation in HSE06 gained 0.02 eV at +1 and 0.02 eV at −1.", "These further numbers aren't settled. A state at a charge of 0 isn't counted, since some of the charge is in a band. If it is counted, then by HSE06's own states, at +1, 0 and −1, (+1/0) lies 0.20 eV inside the conduction band. The energy of so spread an electron depends on the cell. At its one k-point, the perfect crystal's lowest empty level lies 0.36 eV above the conduction-band bottom, and the electron gains up to 0.08 eV by exchange with itself.", "A shallow level's depth isn't the hybrid's own, since the model takes the mass and permittivity that the study in r²SCAN used."], "on DD-RSH-CAM": ["Our DFT code then relaxed the perfect cell and three of the defect's structures in DD-RSH-CAM, on the same lattice but without dispersion forces. The perfect cell's atoms hardly moved. The valence-band top is the perfect cell's highest level, moved by DD-RSH-CAM's step from its k-point to the true top, and the gap of 0.5 eV is DD-RSH-CAM's by our DFT code. DD-RSH-CAM's share of exact exchange falls from 100% at short range to 6% at long range, which is the inverse of the crystal's electronic permittivity, and is half way between at 0.4 Å.", "At each structure's end our DFT code searched for a lower electronic state, with the net spin free. The atoms were held in that search, so it can miss a state that is lower only once they have moved. For the states that count it found none more than 0.03 eV lower.", "With r²SCAN+rVV10, VASP also relaxed the states that are stable or nearly so in a larger supercell, of 128 atoms whose images lie 17.4 Å apart, and corrected them likewise. That changed their energies by +0.28 eV at +1. In that cell they and the perfect crystal were last relaxed with four k-points in place of one, which by itself changed their energies by up to 0.01 eV. DD-RSH-CAM wasn't run in that cell, and its energies at those charges are given the same changes. Any other charge takes the change of the nearest one that was repeated.", "As the Fermi level rises through the gap, the defect's charge goes from +1 to 0. (+1/0) is shallow: no deeper state of its electron was found, and a hydrogen-like model with a calculated band mass of 0.17 free-electron masses binds it by under 0.01 eV. No negative state was found to be stable in the gap (though the crossing (+1/−1) lies only 0.36 eV inside the conduction band).", "Counting from the valence-band top, the study from r²SCAN+rVV10's energies, in HSE06's gap of 0.7 eV, has (+1/0) shallow, under 0.01 eV from the conduction-band bottom by a hydrogen-like model.", "At a charge of +1, it has 3 Se at 2.32 Å, where Pb had 6 Se at 3.07 Å (of which 3 Se are now 3.50 to 3.56 Å away), and lies 0.5 Å off the site.", "At a charge of −1 it can rearrange, but the best such structure that was found misses being stable by 0.73 eV where it comes nearest: it has 3 Se at 2.51 to 2.54 Å, where Pb had 6 Se at 3.07 Å (of which 3 Se are now 4.16 to 4.24 Å away), and lies 1.5 Å off the site.", "In DD-RSH-CAM some of the charge is in a band at a charge of 0, so that state is left out.", "The defect's own relaxation in DD-RSH-CAM gained 0.02 eV at +1 and 0.02 eV at −1.", "These further numbers aren't settled. A state at a charge of 0 isn't counted, since some of the charge is in a band. If it is counted, then by DD-RSH-CAM's own states, at +1, 0 and −1, (+1/0) lies 0.20 eV inside the conduction band. The energy of so spread an electron depends on the cell. At its one k-point, the perfect crystal's lowest empty level lies 0.36 eV above the conduction-band bottom, and the electron gains up to 0.10 eV by exchange with itself.", "A shallow level's depth isn't the hybrid's own, since the model takes the mass and permittivity that the study in r²SCAN used."]}, "run_times": ["HSE06 single point, with a search for lower states, in our DFT code (54 atoms): 208 s on 8 vCPUs (AMD EPYC).", "HSE06 relaxation, with a search for lower states, in our DFT code, 4 runs (54 atoms): 107 to 2,653 s each on 8 vCPUs (AMD EPYC, Intel Xeon).", "HSE06 band edges of the host in our DFT code (2 atoms): 6 s on 16 vCPUs (AMD EPYC).", "DD-RSH-CAM single point, with a search for lower states, in our DFT code (54 atoms): 393 s on 8 vCPUs (AMD EPYC).", "DD-RSH-CAM relaxation, with a search for lower states, in our DFT code, 4 runs (54 atoms): 129 to 1,348 s each on 8 vCPUs (AMD EPYC, Intel Xeon).", "DD-RSH-CAM band edges of the host in our DFT code (2 atoms): 6 s on 16 vCPUs (AMD EPYC).", "HSE06 single point of a reference in our DFT code, 2 runs (1 to 4 atoms): 9 to 15 s each on 8 vCPUs (AMD EPYC).", "r²SCAN+rVV10 single point, with a search for lower states, in our DFT code, 2 runs (54 atoms): 60 to 166 s each on 8 vCPUs (AMD EPYC, Intel Xeon).", "r²SCAN+rVV10 single point of a reference in our DFT code, 2 runs (1 to 4 atoms): 4 to 10 s each on 8 vCPUs (AMD EPYC, Intel Xeon)."]}